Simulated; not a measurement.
{"series": "Ions by the loss of X from In(OiPr)X2, in the gas", "what_changes": "the ligand X", "about": "These values are gathered from the members' own records, and the series may have further members that aren't given here. A pair of members is compared in the methods that have both. The methods disagree on it if two put it in opposite orders, each by more than any stated margin, and it's otherwise too close to tell if one is within that margin. Signs are counted likewise. A percentage is null where the mean size is within the margin. Agreement between methods doesn't show that they're right.", "quantities": [{"quantity": "the threshold at 0 K of dissociative attachment, with the electron on what is lost, in eV", "methods_and_checks": ["A threshold is the least energy that an electron has to bring for the parts at rest, with no barrier or resonance calculated, and a negative one means that the step gives out energy. Single points in PySCF, in a triple-zeta basis with diffuse functions (quadruple zeta for CCSD(T)), on ωB97X-D3(BJ) structures, with a shared spin–orbit shift and, unless the value is vertical, zero-point energy. A member may never have been made. Each ion has the lowest form that any start reached. Other isomers weren't searched for, and may lie lower. Thresholds of attachment aren't checked against measurements."], "members": [{"member": "e⁻ + InH2(OiPr) → InH(OiPr) + H⁻ (X = H)", "ωB97M-V": 2.2, "PBE0-D3(BJ)": 2.2, "r²SCAN-D4": 2.1, "B2GP-PLYP-D3(BJ)": 2.32, "CCSD(T)": 2.23}, {"member": "e⁻ + InMe2(OiPr) → InMe(OiPr) + CH3⁻ (X = Me)", "ωB97M-V": 2.62, "PBE0-D3(BJ)": 2.59, "r²SCAN-D4": 2.45, "B2GP-PLYP-D3(BJ)": 2.6, "CCSD(T)": 2.61}], "agreement": {"margin": 0.05, "all methods": {"on_each_member's_sign": {"agree": 2, "disagree": 0}, "on_each_pair's_order": {"agree": 1, "disagree": 0}}, "PBE0-D3(BJ) against ωB97M-V": {"on_each_member's_sign": {"agree": 2, "disagree": 0}, "on_each_pair's_order": {"agree": 1, "disagree": 0}, "mean_difference": -0.015, "mean_absolute_difference_as_percent_of_the_mean_size": 0.6, "mean_absolute_difference_in_changes_between_members_as_percent_of_their_mean_size": 7.1}, "r²SCAN-D4 against ωB97M-V": {"on_each_member's_sign": {"agree": 2, "disagree": 0}, "on_each_pair's_order": {"agree": 1, "disagree": 0}, "mean_difference": -0.135, "mean_absolute_difference_as_percent_of_the_mean_size": 5.6, "mean_absolute_difference_in_changes_between_members_as_percent_of_their_mean_size": 16.7}, "B2GP-PLYP-D3(BJ) against ωB97M-V": {"on_each_member's_sign": {"agree": 2, "disagree": 0}, "on_each_pair's_order": {"agree": 1, "disagree": 0}, "mean_difference": 0.05, "mean_absolute_difference_as_percent_of_the_mean_size": 2.9, "mean_absolute_difference_in_changes_between_members_as_percent_of_their_mean_size": 33.3}, "CCSD(T) against ωB97M-V": {"on_each_member's_sign": {"agree": 2, "disagree": 0}, "on_each_pair's_order": {"agree": 1, "disagree": 0}, "mean_difference": 0.01, "mean_absolute_difference_as_percent_of_the_mean_size": 0.8, "mean_absolute_difference_in_changes_between_members_as_percent_of_their_mean_size": 9.5}}}, {"quantity": "the threshold at 0 K of dissociative ionisation, in eV", "methods_and_checks": ["A threshold is the least energy that an electron has to bring for the parts at rest, with no barrier or resonance calculated, and a negative one means that the step gives out energy. Single points in PySCF, in a triple-zeta basis with diffuse functions (quadruple zeta for CCSD(T)), on ωB97X-D3(BJ) structures, with a shared spin–orbit shift and, unless the value is vertical, zero-point energy. A member may never have been made. Each ion has the lowest form that any start reached. Other isomers weren't searched for, and may lie lower. The check that follows covers only the members that are marked as within it. On 16 measured thresholds of dissociative ionisation (of halomethanes, three hydrides and three carbonyls), ωB97M-V is off by a mean of 0.25 eV (2.1%), which passes the limit of 3% that was set beforehand, as do its trends."], "members": [{"member": "e⁻ + InH2(OiPr) → InH(OiPr)⁺ + H + 2 e⁻ (X = H)", "ωB97M-V": 9.66, "PBE0-D3(BJ)": 9.51, "r²SCAN-D4": 9.56, "B2GP-PLYP-D3(BJ)": 9.52, "CCSD(T)": 9.67}, {"member": "e⁻ + InMe2(OiPr) → InMe(OiPr)⁺ + CH3 + 2 e⁻ (X = Me)", "ωB97M-V": 9.02, "PBE0-D3(BJ)": 8.86, "r²SCAN-D4": 8.74, "B2GP-PLYP-D3(BJ)": 8.87, "CCSD(T)": 9.03}], "agreement": {"margin": 0.05, "all methods": {"on_each_member's_sign": {"agree": 2, "disagree": 0}, "on_each_pair's_order": {"agree": 1, "disagree": 0}}, "PBE0-D3(BJ) against ωB97M-V": {"on_each_member's_sign": {"agree": 2, "disagree": 0}, "on_each_pair's_order": {"agree": 1, "disagree": 0}, "mean_difference": -0.155, "mean_absolute_difference_as_percent_of_the_mean_size": 1.7, "mean_absolute_difference_in_changes_between_members_as_percent_of_their_mean_size": 1.6}, "r²SCAN-D4 against ωB97M-V": {"on_each_member's_sign": {"agree": 2, "disagree": 0}, "on_each_pair's_order": {"agree": 1, "disagree": 0}, "mean_difference": -0.19, "mean_absolute_difference_as_percent_of_the_mean_size": 2.0, "mean_absolute_difference_in_changes_between_members_as_percent_of_their_mean_size": 28.1}, "B2GP-PLYP-D3(BJ) against ωB97M-V": {"on_each_member's_sign": {"agree": 2, "disagree": 0}, "on_each_pair's_order": {"agree": 1, "disagree": 0}, "mean_difference": -0.145, "mean_absolute_difference_as_percent_of_the_mean_size": 1.6, "mean_absolute_difference_in_changes_between_members_as_percent_of_their_mean_size": 1.6}, "CCSD(T) against ωB97M-V": {"on_each_member's_sign": {"agree": 2, "disagree": 0}, "on_each_pair's_order": {"agree": 1, "disagree": 0}, "mean_difference": 0.01, "mean_absolute_difference_as_percent_of_the_mean_size": 0.1, "mean_absolute_difference_in_changes_between_members_as_percent_of_their_mean_size": 0.0}}}, {"quantity": "the threshold at 0 K of dissociative attachment, with the electron on what remains, in eV", "methods_and_checks": ["A threshold is the least energy that an electron has to bring for the parts at rest, with no barrier or resonance calculated, and a negative one means that the step gives out energy. Single points in PySCF, in a triple-zeta basis with diffuse functions (quadruple zeta for CCSD(T)), on ωB97X-D3(BJ) structures, with a shared spin–orbit shift and, unless the value is vertical, zero-point energy. A member may never have been made. Each ion has the lowest form that any start reached. Other isomers weren't searched for, and may lie lower. Thresholds of attachment aren't checked against measurements."], "members": [{"member": "e⁻ + InH2(OiPr) → InH(OiPr)⁻ + H (X = H)", "ωB97M-V": 1.08, "PBE0-D3(BJ)": 1.0, "r²SCAN-D4": 1.01, "B2GP-PLYP-D3(BJ)": 0.99, "CCSD(T)": 1.02}, {"member": "e⁻ + InMe2(OiPr) → InMe(OiPr)⁻ + CH3 (X = Me)", "ωB97M-V": 0.89, "PBE0-D3(BJ)": 0.85, "r²SCAN-D4": 0.66, "B2GP-PLYP-D3(BJ)": 0.8, "CCSD(T)": 0.81}], "agreement": {"margin": 0.05, "all methods": {"on_each_member's_sign": {"agree": 2, "disagree": 0}, "on_each_pair's_order": {"agree": 1, "disagree": 0}}, "PBE0-D3(BJ) against ωB97M-V": {"on_each_member's_sign": {"agree": 2, "disagree": 0}, "on_each_pair's_order": {"agree": 1, "disagree": 0}, "mean_difference": -0.06, "mean_absolute_difference_as_percent_of_the_mean_size": 6.1, "mean_absolute_difference_in_changes_between_members_as_percent_of_their_mean_size": 21.1}, "r²SCAN-D4 against ωB97M-V": {"on_each_member's_sign": {"agree": 2, "disagree": 0}, "on_each_pair's_order": {"agree": 1, "disagree": 0}, "mean_difference": -0.15, "mean_absolute_difference_as_percent_of_the_mean_size": 15.2, "mean_absolute_difference_in_changes_between_members_as_percent_of_their_mean_size": 84.2}, "B2GP-PLYP-D3(BJ) against ωB97M-V": {"on_each_member's_sign": {"agree": 2, "disagree": 0}, "on_each_pair's_order": {"agree": 1, "disagree": 0}, "mean_difference": -0.09, "mean_absolute_difference_as_percent_of_the_mean_size": 9.1, "mean_absolute_difference_in_changes_between_members_as_percent_of_their_mean_size": 0.0}, "CCSD(T) against ωB97M-V": {"on_each_member's_sign": {"agree": 2, "disagree": 0}, "on_each_pair's_order": {"agree": 1, "disagree": 0}, "mean_difference": -0.07, "mean_absolute_difference_as_percent_of_the_mean_size": 7.1, "mean_absolute_difference_in_changes_between_members_as_percent_of_their_mean_size": 10.5}}}]}